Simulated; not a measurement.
{"formula": "PdPtZn", "space_group": "Cm", "property": "orbital make-up of the electronic states", "method": {"name": "r²SCAN, with Löwdin's projections of the states", "program": "our DFT code", "known_error": "In our tests on 61 crystals, our DFT code and VASP agreed within 0.05 eV on a centre and 1 point on a share nine times in ten, but another choice of orbitals often changes a share by 10 to 60% of itself, and typically moves a centre by 0.1 eV, or by 0.3 for an early metal's d and 0.7 for a metal's p."}, "notes": ["Our DFT code projects the states on free atoms' orbitals, made orthogonal by Löwdin's method, and our own script averages over energy, so counts and shares are approximate.", "A shell's centre is the mean energy of the middle 80% of its filled states, over all its element's atoms, and its marks are the means around their 10% and 90% points. Its count includes its share of the bonds, so a formally empty shell has one too.", "In our tests against measurement (in arXiv:1505.05245 and arXiv:2007.11150), r²SCAN put the d states of Zn and Cd 1.6 to 3.2 eV too high.", "Energies are from the Fermi level, and states are counted down to −12 eV, or −17 for Zn 3d. A shell may have gaps between its marks, so its centre is a mean and needn't be a level. Weight in a distant band can pull a mark far out, and the centre too.", "Densities of states are of both spins, and are converged to about 5%, except beside narrow peaks and in dips. Those at the Fermi level are averaged over about 0.1 eV, so beside a steep edge they take in its tail.", "The rest of the states lies in shells that aren't named, such as most elements' outer s, or in no orbital, as between the atoms. Most metals' empty p shells aren't projected on, so their neighbours' counts and shares take in part of that weight.", "These states are calculated without spin–orbit coupling, which would split Pt 5d."], "caution": "The crystal's structure or ground state is in some doubt; see the notes after the results.", "structure": {"cell": {"a": 13.374, "b": 2.812, "c": 4.606, "beta": 90.15}, "sites": [["Pd", "2a", 0, 0, 0], ["Pd", "2a", 0.1765, 0, 0.6631], ["Pt", "2a", 0.3201, 0, 0.1564], ["Pt", "2a", 0.4993, 0, 0.4998], ["Zn", "2a", 0.6581, 0, 0.1571], ["Zn", "2a", 0.8399, 0, 0.654]], "relaxed_in": "r²SCAN", "starting_structure": "a calculated one from the Alexandria database"}, "values": {"filled_shells": {"Pd 4d": {"electrons_per_atom": 9.4, "centre_eV": -2.78, "lower_mark_eV": -5.1, "upper_mark_eV": -0.9}, "Pt 5d": {"electrons_per_atom": 9.2, "centre_eV": -3.01, "lower_mark_eV": -5.5, "upper_mark_eV": -0.9}, "Zn 3d": {"electrons_per_atom": 10.0, "centre_eV": -7.13, "lower_mark_eV": -7.5, "upper_mark_eV": -6.1}}, "states_at_the_fermi_level_per_eV_per_atom": 0.4, "mean_states_per_eV_per_atom_in_ranges_from_the_fermi_level": {"−1.5 to 0 eV": 1.0, "−0.3 to 0 eV": 0.5, "0 to 0.3 eV": 0.41, "0 to 1.5 eV": 0.29}, "shares_at_the_fermi_level_percent": {"Pt 5d": 38, "Pd 4d": 31, "Zn 3d": 1, "the rest": 31}, "states_at_the_fermi_level_per_eV_per_atom_of_its_element": {"Pd 4d": 0.37, "Pt 5d": 0.46, "Zn 3d": 0.008}}, "ground_state": {"method": "r²SCAN", "program": "our DFT code", "energy_above_hull_meV_per_atom": 16, "magnetic_order": "none"}, "notes_on_the_results": {"notes": ["Within 1.5 eV of the Fermi level the density of states, per eV and atom and averaged over about 0.1 eV, is highest (1.63) at the lower end of that range. Within 1.5 eV of the Fermi level it is lowest (0.24) at +0.80 eV.", "The remaining notes are on the crystal's structure and ground state.", "Another structure of this formula, one from OQMD in space group Pm, lies 9 meV per atom below the crystal."]}, "run_times": {"this_property": ["Our DFT code, r²SCAN single point with density of states (6 atoms, 1,352 k-points, 8,064-point k-mesh for the density of states): 2.8 min on 16 vCPUs (Intel Xeon)."]}}